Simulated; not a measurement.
{"formula": "Ca2NiIn3", "space_group": "Pmm2", "property": "relaxed structure and formation energy", "method": {"name": "r²SCAN", "program": "dft", "known_error": "On alloys and other crystals with few anions or none in our tests, it missed measured formation enthalpies by 0.05 eV per atom and volumes by 1.5% on average. Its competing phases and elements may have used any of our builds. Put on one zero, their energies agreed within 0.13 meV per atom in nine of ten, but about one magnetic run in fifty ended in another state."}, "notes": ["A learned potential took the relaxation's first steps, and DFT finished it. No distortion of lower symmetry was looked for, except any that an order of spins or orbitals brings, so the crystal may be unstable against one.", "The hull is built from a list of measured and predicted phases of these elements, in the same method. Most of those were relaxed by a learned potential and then loosely by DFT, which in a few left the potential's cell as it was.", "In our tests the cohesive energies of 22 transition metals missed by 0.4 eV per atom on average, and a compound carries its elements' errors in proportion.", "The states at the Fermi level are averaged over about 0.1 eV.", "A label such as Ca1 counts that element's sites, in the structure's order.", "The formation energy is relative to fcc Ca, ferromagnetic fcc Ni and tetragonal In.", "Our list of phases has no other structure of this formula, so none was compared."], "structure": {"cell": {"a": 3.761, "b": 4.701, "c": 8.338}, "sites": [["Ca", "1a", 0, 0, 0], ["Ca", "1b", 0, 0.5, 0.4534], ["Ni", "1c", 0.5, 0, 0.2966], ["In", "1c", 0.5, 0, 0.6091], ["In", "1d", 0.5, 0.5, 0.1545], ["In", "1d", 0.5, 0.5, 0.805]], "relaxed_in": "r²SCAN", "before_relaxation": {"source": "a calculated one from the Alexandria database", "space_group": "Pmm2", "cell": {"a": 3.759, "b": 4.75, "c": 8.439}, "sites": [["Ca", "1a", 0, 0, 0], ["Ca", "1b", 0, 0.5, 0.4528], ["Ni", "1c", 0.5, 0, 0.2956], ["In", "1c", 0.5, 0, 0.6089], ["In", "1d", 0.5, 0.5, 0.1536], ["In", "1d", 0.5, 0.5, 0.8049]]}}, "values": {"formation_energy_eV_per_atom": -0.391, "energy_above_hull_meV_per_atom": 101, "cohesive_energy_eV_per_atom": 3.06, "band_gap_eV": 0.0, "states_at_fermi_level_per_eV_per_atom": 0.51, "unenhanced_sommerfeld_coefficient_mJ_per_K2_per_mol_of_atoms": 1.2, "density_g_per_cm3": 5.44, "volume_Å3_per_atom": 24.57, "magnetic_order": "none", "dimensions_of_bonding": 3, "is_polar": true, "nearest_neighbours_Å": {"Ni–In": 2.61, "In–In": 2.86, "Ca–Ni": 3.11, "Ca–In": 3.12}, "neighbours": {"Ca1": "2 Ni at 3.11 Å, 10 In (4 at 3.27, 4 at 3.42 and 2 at 3.76 Å) and 2 Ca at 3.76 Å", "Ca2": "8 In (2 at 3.12, 4 at 3.28 and 2 at 3.48 Å), 4 Ni at 3.28 Å and 2 Ca at 3.76 Å", "Ni": "3 In (1 at 2.61 and 2 at 2.63 Å) and 6 Ca (2 at 3.11 and 4 at 3.28 Å)", "In1": "1 Ni at 2.61 Å, 2 In at 2.86 Å and 6 Ca (4 at 3.28 and 2 at 3.76 Å)", "In2": "2 Ni at 2.63 Å (127° apart), 1 In at 2.91 Å and 6 Ca (2 at 3.12 and 4 at 3.27 Å)", "In3": "3 In (2 at 2.86 and 1 at 2.91 Å) and 6 Ca (4 at 3.42 and 2 at 3.48 Å)"}, "shortest_distances_of_other_pairs_Å": {"Ni–Ni": 3.76}, "lowest_mixture_of_other_formulas": [{"formula": "CaIn2", "space_group": "P6_3/mmc", "share_of_atoms": 0.5, "formation_energy_eV_per_atom": -0.594, "structure_is_from": "the Materials Project"}, {"formula": "CaIn", "space_group": "I4/mmm", "share_of_atoms": 0.333, "formation_energy_eV_per_atom": -0.586, "structure_is_from": "the Materials Project"}, {"formula": "Ni", "share_of_atoms": 0.167}], "energy_above_that_mixture_meV_per_atom": 101}, "notes_on_the_results": {"notes": ["No lower state came from starting with parallel or opposed spins."]}, "run_times": {"relaxation_and_ground_state": ["The learned potential PET-OMat, first guess at the structure, which DFT may not use (6 atoms): 11 s on 4 vCPUs (Intel Xeon).", "r²SCAN single point, 15 runs: from 12 s (6 atoms, 256 k-points, light settings) to 43 s (12 atoms, 126 k-points, spin-polarised, light settings) on 4 vCPUs, summing to 5.8 min.", "r²SCAN single point (12 atoms, 140 k-points, spin-polarised, light settings): 14 s on 16 vCPUs (AMD EPYC).", "r²SCAN relaxation (6 atoms, 252 k-points, 6 steps): 41 s on 4 vCPUs (Intel Xeon).", "r²SCAN single point with band energies (6 atoms, 320 k-points, bands at 275 k-points): 9 s on 16 vCPUs (AMD EPYC).", "Together these used 33 vCPU-minutes."]}}